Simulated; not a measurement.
{"formula": "FeS2", "space_group": "Pa-3", "property": "the gap and the moments in a hybrid functional", "method": {"name": "a hybrid functional, starting from the crystal as relaxed in r²SCAN", "program": "dft", "settings": {"hybrid": "r2SCAN0"}, "run_in": "r²SCAN0", "as_run": ["The DFT code calculated the crystal as relaxed in r²SCAN, with no atom moved, in r²SCAN0, which has 25% exact exchange at every range, with the rest of exchange and correlation from r²SCAN."], "in_general": "Bands and any moments are made self-consistent in the hybrid from the ground state's magnetic order, with atoms held and without spin–orbit coupling. The less a crystal screens, the more exact exchange it needs. In our tests against 125 nonmagnetic solids' measured gaps, HSE06 was mostly nearer where PBE0 gave under 5 eV, which averaged 0.5 too wide. PBE0 was nearer above. Beyond 6.5 eV both fell short. The DFT code gives the levels and the moments, and our own scripts find the band edges among them.", "caveats": ["If this gap lies between the filled and the empty d levels of Fe, a hybrid may overstate it, since in pyrite HSE06 sets such levels over 1 eV farther apart than GW does (Zhang and Jiang, 2021, Front. Chem. 9, 747972)."]}, "notes": ["The DFT code calculated the crystal as relaxed in r²SCAN, with no atom moved, in r²SCAN0, which has 25% exact exchange at every range, with the rest of exchange and correlation from r²SCAN."], "structure": {"cell": {"a": 5.403}, "sites": [["Fe", "4a", 0, 0, 0], ["S", "8c", 0.385, 0.385, 0.385]], "relaxed_in": "r²SCAN", "starting_structure": "a measured one from the Crystallography Open Database"}, "values": {"band_gap_by_r²SCAN0_in_eV": 3.26}, "notes_on_the_results": {"notes": ["Band gap (r²SCAN0): 3.26 eV, direct, at Γ. If this gap lies between the filled and the empty d levels of Fe, a hybrid may overstate it, since in pyrite HSE06 sets such levels over 1 eV farther apart than GW does (Zhang and Jiang, 2021, Front. Chem. 9, 747972). r²SCAN's own gap is 0.91 eV, from a point near k = (0.45, 0, 0) to Γ, and its least direct gap is 0.99 eV. Here k is in the reciprocal axes of the conventional cell."]}, "run_times": {"this_calculation": ["r²SCAN0 single point (12 atoms, 5×5×5 k-mesh): 62 s on 16 vCPUs (Intel Xeon).", "r²SCAN0 single point with band energies (12 atoms, 5×5×5 k-mesh, bands at 4 k-points): 1.7 min on 16 vCPUs (AMD EPYC).", "Together these used 44 vCPU-minutes."]}}